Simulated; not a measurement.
{"formula": "WSi2O6", "space_group": "C2/c", "property": "shifts of the vibrations at Γ with pressure", "method": {"name": "harmonic modes at Γ, from force constants by displacements in r²SCAN+U, in cells with 2% less and more volume, with the shape and atoms relaxed, in the same magnetic order", "program": "The DFT code, with our own scripts for the modes and their slopes", "known_error": "We haven't tested a magnet's slopes against measurement, but in 14 insulators without moments, half of 62 measured slopes, all under 10 cm⁻¹ per GPa, were met within 0.4."}, "notes": ["A Grüneisen parameter is −d ln ν/d ln V, and a slope is that times the frequency over the bulk modulus, both at zero pressure and 0 K.", "In our tests, two codes' Grüneisen parameters differed by up to 0.15 for lines above 170 cm⁻¹, and mostly by up to 0.4 for those from 90 to 150, and none under 90 was compared. For a line near 90 cm⁻¹ that pressure softens fast, they were −5.9 and −4.4.", "Polar modes are taken at their transverse frequencies.", "The cell's angles change too, so the axes' changes needn't add up to the volume's.", "Wavevectors q are in the reciprocal axes of the conventional cell.", "The values leave out spin–orbit coupling.", "The remaining notes are on the crystal's structure and ground state.", "The gap in r²SCAN+U may be too narrow, but a U on Mo or W can also open a gap in a crystal that is really a metal.", "The magnetic orders were compared without spin–orbit coupling, which is strong on W, and can change which is lowest.", "r²SCAN+U can choose the wrong magnetic order, or give one to a crystal that really has none."], "caution": "Some of these results are doubtful; see the notes after them.", "structure": {"cell": {"a": 9.724, "b": 9.093, "c": 5.373, "beta": 110.65}, "sites": [["W", "4e", 0, 0.1061, 0.25], ["Si", "8f", 0.1933, 0.4187, 0.2457], ["O", "8f", 0.1237, 0.0641, 0.6352], ["O", "8f", 0.1397, 0.2516, 0.2082], ["O", "8f", 0.1387, 0.4977, 0.4636]], "relaxed_in": "r²SCAN+U (U = 3 eV on W)", "starting_structure": "a calculated one from the Alexandria database"}, "values": {"highest_mode_slope_cm-1_per_GPa": 5.6, "highest_mode_gruneisen_parameter": 0.55, "least_gruneisen_parameter_of_modes_from_50_cm-1": -5.5, "modes": [{"frequency_cm-1": 102, "symmetry": "Bu", "allowed_in": "infrared", "gruneisen_parameter": -4.2, "slope_cm-1_per_GPa": -3.9, "kinetic_energy_and_motion": "O 91%"}, {"frequency_cm-1": 105, "symmetry": "Bg", "allowed_in": "Raman", "gruneisen_parameter": -5.2, "slope_cm-1_per_GPa": -4.9, "kinetic_energy_and_motion": "W 77%"}, {"frequency_cm-1": 119, "symmetry": "Ag", "allowed_in": "Raman", "gruneisen_parameter": -1.5, "slope_cm-1_per_GPa": -1.6, "kinetic_energy_and_motion": "O 82%"}, {"frequency_cm-1": 126, "symmetry": "Bg", "allowed_in": "Raman", "gruneisen_parameter": 0.0, "slope_cm-1_per_GPa": 0.0, "kinetic_energy_and_motion": "O 60%, Si 25%"}, {"frequency_cm-1": 130, "symmetry": "Bu", "allowed_in": "infrared", "gruneisen_parameter": -5.5, "slope_cm-1_per_GPa": -6.5, "kinetic_energy_and_motion": "O 49%, W 32%, Si 19%"}, {"frequency_cm-1": 148, "symmetry": "Ag", "allowed_in": "Raman", "gruneisen_parameter": -1.0, "slope_cm-1_per_GPa": -1.3, "kinetic_energy_and_motion": "W 79%"}, {"frequency_cm-1": 166, "symmetry": "Bg", "allowed_in": "Raman", "gruneisen_parameter": -1.4, "slope_cm-1_per_GPa": -2.2, "kinetic_energy_and_motion": "W 76%, O 20%"}, {"frequency_cm-1": 166, "symmetry": "Ag", "allowed_in": "Raman", "gruneisen_parameter": 0.1, "slope_cm-1_per_GPa": 0.2, "kinetic_energy_and_motion": "O 69%, Si 31%"}, {"frequency_cm-1": 167, "symmetry": "Au", "allowed_in": "infrared", "gruneisen_parameter": -2.0, "slope_cm-1_per_GPa": -3.0, "kinetic_energy_and_motion": "O 66%, W 19%"}, {"frequency_cm-1": 202, "symmetry": "Bg", "allowed_in": "Raman", "gruneisen_parameter": -5.18, "slope_cm-1_per_GPa": -9.4, "kinetic_energy_and_motion": "O 88%"}, {"frequency_cm-1": 217, "symmetry": "Bu", "allowed_in": "infrared", "gruneisen_parameter": -0.24, "slope_cm-1_per_GPa": -0.5, "kinetic_energy_and_motion": "O 65%, W 21%"}, {"frequency_cm-1": 222, "symmetry": "Ag", "allowed_in": "Raman", "gruneisen_parameter": 1.01, "slope_cm-1_per_GPa": 2.0, "kinetic_energy_and_motion": "O 70%, Si 30%"}, {"frequency_cm-1": 239, "symmetry": "Au", "allowed_in": "infrared", "gruneisen_parameter": -0.59, "slope_cm-1_per_GPa": -1.3, "kinetic_energy_and_motion": "O 85%"}, {"frequency_cm-1": 255, "symmetry": "Bu", "allowed_in": "infrared", "gruneisen_parameter": 0.61, "slope_cm-1_per_GPa": 1.4, "kinetic_energy_and_motion": "O 85%"}, {"frequency_cm-1": 262, "symmetry": "Bg", "allowed_in": "Raman", "gruneisen_parameter": -0.95, "slope_cm-1_per_GPa": -2.3, "kinetic_energy_and_motion": "O 91%"}, {"frequency_cm-1": 276, "symmetry": "Au", "allowed_in": "infrared", "gruneisen_parameter": 0.57, "slope_cm-1_per_GPa": 1.4, "kinetic_energy_and_motion": "O 87%"}, {"frequency_cm-1": 311, "symmetry": "Ag", "allowed_in": "Raman", "gruneisen_parameter": -0.07, "slope_cm-1_per_GPa": -0.2, "kinetic_energy_and_motion": "O 91%"}, {"frequency_cm-1": 314, "symmetry": "Bg", "allowed_in": "Raman", "gruneisen_parameter": 0.48, "slope_cm-1_per_GPa": 1.4, "kinetic_energy_and_motion": "O 90%"}, {"frequency_cm-1": 351, "symmetry": "Bu", "allowed_in": "infrared", "gruneisen_parameter": 0.82, "slope_cm-1_per_GPa": 2.6, "kinetic_energy_and_motion": "O 85%"}, {"frequency_cm-1": 352, "symmetry": "Bg", "allowed_in": "Raman", "gruneisen_parameter": 0.4, "slope_cm-1_per_GPa": 1.3, "kinetic_energy_and_motion": "O 84%"}, {"frequency_cm-1": 363, "symmetry": "Bu", "allowed_in": "infrared", "gruneisen_parameter": -0.32, "slope_cm-1_per_GPa": -1.1, "kinetic_energy_and_motion": "O 68%, Si 30%"}, {"frequency_cm-1": 371, "symmetry": "Au", "allowed_in": "infrared", "gruneisen_parameter": 0.83, "slope_cm-1_per_GPa": 2.8, "kinetic_energy_and_motion": "O 87%"}, {"frequency_cm-1": 374, "symmetry": "Ag", "allowed_in": "Raman", "gruneisen_parameter": 0.82, "slope_cm-1_per_GPa": 2.8, "kinetic_energy_and_motion": "O 85%"}, {"frequency_cm-1": 384, "symmetry": "Au", "allowed_in": "infrared", "gruneisen_parameter": 0.29, "slope_cm-1_per_GPa": 1.0, "kinetic_energy_and_motion": "O 80%, Si 20%"}, {"frequency_cm-1": 396, "symmetry": "Ag", "allowed_in": "Raman", "gruneisen_parameter": 0.3, "slope_cm-1_per_GPa": 1.1, "kinetic_energy_and_motion": "O 74%, Si 25%"}, {"frequency_cm-1": 437, "symmetry": "Bg", "allowed_in": "Raman", "gruneisen_parameter": 0.19, "slope_cm-1_per_GPa": 0.8, "kinetic_energy_and_motion": "Si 52%, O 42%"}, {"frequency_cm-1": 449, "symmetry": "Au", "allowed_in": "infrared", "gruneisen_parameter": 0.44, "slope_cm-1_per_GPa": 1.8, "kinetic_energy_and_motion": "O 62%, Si 36%"}, {"frequency_cm-1": 456, "symmetry": "Bu", "allowed_in": "infrared", "gruneisen_parameter": 0.4, "slope_cm-1_per_GPa": 1.6, "kinetic_energy_and_motion": "O 67%, Si 28%"}, {"frequency_cm-1": 497, "symmetry": "Au", "allowed_in": "infrared", "gruneisen_parameter": 0.52, "slope_cm-1_per_GPa": 2.3, "kinetic_energy_and_motion": "O 64%, Si 32%"}, {"frequency_cm-1": 507, "symmetry": "Ag", "allowed_in": "Raman", "gruneisen_parameter": 0.65, "slope_cm-1_per_GPa": 3.0, "kinetic_energy_and_motion": "O 75%, Si 23%"}, {"frequency_cm-1": 524, "symmetry": "Bg", "allowed_in": "Raman", "gruneisen_parameter": 0.24, "slope_cm-1_per_GPa": 1.1, "kinetic_energy_and_motion": "O 95%"}, {"frequency_cm-1": 557, "symmetry": "Bg", "allowed_in": "Raman", "gruneisen_parameter": 0.42, "slope_cm-1_per_GPa": 2.1, "kinetic_energy_and_motion": "O 66%, Si 30%"}, {"frequency_cm-1": 579, "symmetry": "Bu", "allowed_in": "infrared", "gruneisen_parameter": 0.13, "slope_cm-1_per_GPa": 0.7, "kinetic_energy_and_motion": "O 72%, Si 22%"}, {"frequency_cm-1": 592, "symmetry": "Ag", "allowed_in": "Raman", "gruneisen_parameter": 0.29, "slope_cm-1_per_GPa": 1.6, "kinetic_energy_and_motion": "O 69%, Si 28%"}, {"frequency_cm-1": 620, "symmetry": "Au", "allowed_in": "infrared", "gruneisen_parameter": 0.56, "slope_cm-1_per_GPa": 3.2, "kinetic_energy_and_motion": "O 87%"}, {"frequency_cm-1": 632, "symmetry": "Bu", "allowed_in": "infrared", "gruneisen_parameter": 0.42, "slope_cm-1_per_GPa": 2.4, "kinetic_energy_and_motion": "Si 52%, O 47%"}, {"frequency_cm-1": 690, "symmetry": "Ag", "allowed_in": "Raman", "gruneisen_parameter": 0.65, "slope_cm-1_per_GPa": 4.1, "kinetic_energy_and_motion": "O 58%, Si 42%"}, {"frequency_cm-1": 795, "symmetry": "Bg", "allowed_in": "Raman", "gruneisen_parameter": 0.72, "slope_cm-1_per_GPa": 5.2, "kinetic_energy_and_motion": "O 65%, Si 35%; stretches Si–O"}, {"frequency_cm-1": 795, "symmetry": "Au", "allowed_in": "infrared", "gruneisen_parameter": 0.96, "slope_cm-1_per_GPa": 6.9, "kinetic_energy_and_motion": "O 72%, Si 28%; stretches Si–O"}, {"frequency_cm-1": 797, "symmetry": "Bu", "allowed_in": "infrared", "gruneisen_parameter": 0.78, "slope_cm-1_per_GPa": 5.7, "kinetic_energy_and_motion": "O 73%, Si 27%; stretches Si–O"}, {"frequency_cm-1": 814, "symmetry": "Au", "allowed_in": "infrared", "gruneisen_parameter": 0.43, "slope_cm-1_per_GPa": 3.2, "kinetic_energy_and_motion": "Si 83%, O 17%; stretches Si–O"}, {"frequency_cm-1": 821, "symmetry": "Bg", "allowed_in": "Raman", "gruneisen_parameter": 0.48, "slope_cm-1_per_GPa": 3.6, "kinetic_energy_and_motion": "Si 73%, O 27%; stretches Si–O"}, {"frequency_cm-1": 870, "symmetry": "Ag", "allowed_in": "Raman", "gruneisen_parameter": 0.72, "slope_cm-1_per_GPa": 5.7, "kinetic_energy_and_motion": "O 67%, Si 33%; stretches Si–O"}, {"frequency_cm-1": 911, "symmetry": "Bg", "allowed_in": "Raman", "gruneisen_parameter": 0.54, "slope_cm-1_per_GPa": 4.5, "kinetic_energy_and_motion": "O 69%, Si 30%; stretches Si–O"}, {"frequency_cm-1": 985, "symmetry": "Bu", "allowed_in": "infrared", "gruneisen_parameter": 0.48, "slope_cm-1_per_GPa": 4.3, "kinetic_energy_and_motion": "O 67%, Si 33%; stretches Si–O"}, {"frequency_cm-1": 1031, "symmetry": "Au", "allowed_in": "infrared", "gruneisen_parameter": 0.51, "slope_cm-1_per_GPa": 4.8, "kinetic_energy_and_motion": "O 78%, Si 22%; stretches Si–O"}, {"frequency_cm-1": 1070, "symmetry": "Ag", "allowed_in": "Raman", "gruneisen_parameter": 0.57, "slope_cm-1_per_GPa": 5.5, "kinetic_energy_and_motion": "O 75%, Si 25%; stretches Si–O"}, {"frequency_cm-1": 1087, "symmetry": "Bu", "allowed_in": "infrared", "gruneisen_parameter": 0.59, "slope_cm-1_per_GPa": 5.8, "kinetic_energy_and_motion": "O 74%, Si 26%; stretches Si–O"}, {"frequency_cm-1": 1092, "symmetry": "Ag", "allowed_in": "Raman", "gruneisen_parameter": 0.63, "slope_cm-1_per_GPa": 6.3, "kinetic_energy_and_motion": "O 75%, Si 25%; stretches Si–O"}, {"frequency_cm-1": 1125, "symmetry": "Au", "allowed_in": "infrared", "gruneisen_parameter": 0.6, "slope_cm-1_per_GPa": 6.1, "kinetic_energy_and_motion": "O 88%; stretches Si–O"}, {"frequency_cm-1": 1126, "symmetry": "Bg", "allowed_in": "Raman", "gruneisen_parameter": 0.55, "slope_cm-1_per_GPa": 5.6, "kinetic_energy_and_motion": "O 90%; stretches Si–O"}], "bulk_modulus_GPa": 111, "percent_change_of_axes_for_1_percent_of_volume": {"a": 0.34, "b": 0.33, "c": 0.28}}, "ground_state": {"method": "r²SCAN+U", "program": "dft", "energy_above_hull_meV_per_atom": 84, "magnetic_order": "ferromagnetic", "kind_of_order_is_decided_in_this_method": false}, "notes_on_the_results": {"notes": ["Its harmonic spectrum, by frozen waves, has a mode of 13i cm⁻¹ at q = (0, 1/4, 0), so the crystal may distort at 0 K, and all of this is for the undistorted structure.", "The remaining notes are on the crystal's structure and ground state.", "Started from a learned potential's guess instead, DFT relaxes the crystal into another form, with space group C2/c and 11.99 Å³ per atom, which is 10 meV per atom lower.", "Another structure of this formula, one from the Materials Project in space group C2/c too, with much the same sites but 3% smaller in volume, lies 10 meV per atom below the crystal.", "The magnetic order is undecided, since the lowest states are too close to rank with confidence.", "The gap depends on the order: in r²SCAN+U and on the same k-points, another state, with opposed spins and no net moment, has a gap that is 0.06 eV wider.", "A U works against bonds between atoms of Mo or W, and favours moments in their place. In this crystal, atoms of Mo or W have moments, and their polyhedra share edges or faces. Not all such neighbours really bond. But if these do, their moments, their couplings and the gap may be false, and a form with shorter bonds may be more stable. An oxide may also seem much more stable than it is: of 36 with such moments, the U lowered the energy above the hull in 28, and by over 100 meV per atom in 11."]}, "run_times": {"this_property": ["r²SCAN+U relaxation in a fixed cell, 9 runs (18 atoms, 175 k-points, spin-polarised): from 21 s (3 steps) to 40 s (6 steps) on 16 vCPUs (AMD EPYC), summing to 4.5 min.", "r²SCAN+U finite-difference Γ-point phonons with their ground state, 3 runs (18 atoms, 75 k-points, spin-polarised): 4.9 to 7.9 min each on 16 vCPUs (Intel Xeon), summing to 19 min.", "Together these used 6.3 vCPU-hours."]}}